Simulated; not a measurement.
{"fragment": "Co(acac)3", "formula": "CoC15H21O6", "covered_by": "H*, 16 in the cell, or 10.2 a nm²", "abbreviations": {"acac": "acetylacetonate, C5H7O2"}, "face": "CoSi(100)", "about": "Part of a network of reactions for the thermal atomic layer deposition of CoSi on itself. The slab was cut from the crystal at rev-vdW-DF2's lattice (a = 4.419 Å), and is 7.5 Å thick, with its lowest 50% of atoms held and Co and Si outermost. In rev-vdW-DF2 it had the lowest surface energy, by only 1 to 3%, of 29 endings of 6 low-index faces that aren't polar, each in its smallest cell, at chemical potentials midway between those of the film's equilibria with its two neighbouring solids. In rev-vdW-DF2's tests of this slab with Cl, CO and an adatom, a finer k-mesh than the energies' moved an energy of adsorption by up to 0.008 eV (0.5%), a wider cell (where the site was the same) by 0.005 eV (0.3%), and more held layers by 0.01 eV (0.7%), where the percentages are of those energies' mean size. The clean slab has no moment in rev-vdW-DF2, but r²SCAN+rVV10 has a magnetic state that is 20 meV an atom lower, which isn't used.", "method": "Plane-wave PAW DFT in our DFT code. rev-vdW-DF2 made the structures and vibrations, from starts that learned potentials proposed, and r²SCAN+rVV10, optB88-vdW and RPBE are single points on those structures. optB88-vdW is close kin to rev-vdW-DF2, so their agreement shows little. RPBE has no dispersion, so it binds large fragments too weakly, to the slab and to each other. A star marks what is adsorbed. Energies are electronic, with no zero-point energy unless they say so. PET-MAD ran with D3 dispersion. The slab is Co64Si64, with its lowest 64 atoms held, in a cell of 1.56 nm² by 30 Å, with a dipole correction. Its k-mesh is 2×2 shifted for structures and 2×2 shifted for energies, which are extrapolated from a Gaussian smearing of 0.2 eV. Each energy had a search for lower electronic states. rev-vdW-DF2's also tested for a magnet, and the other methods have spin only where it found one. In a bond or a structure the slab's atoms are marked (s) and the layer's (l), and z is from the slab's highest atom under the layer alone. Atoms count as bonded within 1.22 times the sum of their covalent radii plus 0.1 Å, and hollows of different stacking aren't told apart. Wavenumbers are with the slab held still, so by the reduced mass the stretch of a bond to one of its atoms is too low, by up to about half where that atom is much the lighter. The layer is held still too, so the stretch of a heavy atom's bond to one of its light atoms can be several times too low. The layer's copies are spectators, and whatever the equation names is added to them. Every structure has that same count, which stay whole on the slab but are arranged anew, and its energy is taken against the layer alone, as its own search arranged it, which needn't be the lowest way. What is added can squeeze the spectators into the rest of a small cell, which can cost more than on a wide face at this coverage. Only a metal atom that is added, bare or in a complex, may bond to spectators, and not if one of its ligands is their like. Any other bond to one counts as another species, and so as another step. Whether such a layer would form, or last at a process's temperature, isn't tested here.", "the_layer_alone_in_rev-vdW-DF2": {"copies_by_their_bonds": {"H to 1 Co": 8, "H to 1 Co and 1 Si": 8}}, "known_errors": ["Against 9 binding energies of H, O and small molecules on Ru, Rh and Ir, derived from measurements, the mean absolute error was 0.33 eV (29% of the mean size) in rev-vdW-DF2, 0.49 (43%) in r²SCAN+rVV10, 0.33 (29%) in optB88-vdW and 0.29 (25%) in RPBE. In rev-vdW-DF2, all of them were too strong. RPBE's error is mostly that of NH₃ and two alkanes, which it binds too weakly or not at all. In rev-vdW-DF2, 7 differences between them of over 0.2 eV (0.61 on average) were 25% off, and 100% had the right sign. So rev-vdW-DF2 missed our pass mark (0.2 eV and 25%, with differences under 50% off and 85% right in sign). Trends between faces are barely tested. No measured case had a halogen, a precursor or a large ligand, or was on Mo or a compound.", "In all 26 whole reactions that were checked against tabulated enthalpies (of metal halides, carbonyls and RuO₄), all four methods put the way from the gaseous precursor to the film too far uphill, by a mean 1.6 to 1.9 eV a molecule (47% to 57% of the mean size). Their spread doesn't show this error, and how it's shared among the steps is unknown.", "That check is of clean faces. Among spectators only two values were checked, water's binding among O on Ru and CO's barrier to burning among O on Rh (with 0.44 of a layer, against the measured 0.5), and the mean absolute error was 0.18 eV (20% of the mean size) in rev-vdW-DF2, 0.33 (37%) in r²SCAN+rVV10, 0.18 (21%) in optB88-vdW and 0.27 (30%) in RPBE. These are too few for a pass.", "A lower arrangement may exist. A fragment that is no step's reactant has seldom had such a start.", "Of 161 random states and tops on covered faces, a search twice as long from another seed found one lower by over 0.1 eV for 29 (18%), by 1.12 eV at most, and only a higher one for 25. It found one for 1 of the 2 that had none.", "In 14 random cases with no spin in the narrower cells, VASP's r²SCAN+rVV10 gave the saddles' heights over their two ends within 0.008 eV of this program's on average (1.0% of their mean size), and 0.04 eV at worst."], "search": "The learned potential PET-MAD relaxed 56 starts, and then 48 changes to the lowest. The starts brought the free molecule down onto the layer or into a hole in it, or took its poses from the clean face, so a lower form may lie behind a barrier. Some were set aside, as two spectators came within bonding distance (13 starts). Another learned potential relaxed the lowest again. DFT relaxed 5 of the proposed structures.", "reaction": "Co(acac)3(g) → Co(acac)3*", "its_energy_eV": {"covered": {"rev-vdW-DF2": -0.7, "r²SCAN+rVV10": -0.77, "optB88-vdW": -0.92, "RPBE": 0.4, "range": "1.32 eV, 189% of their mean size (0.22 eV without RPBE)", "signs": "differ, but only by RPBE's"}, "clean": {"rev-vdW-DF2": -2.16, "r²SCAN+rVV10": -2.54, "optB88-vdW": -2.31, "RPBE": 0.79}}, "rise_from_the_clean_face_eV": {"rev-vdW-DF2": 1.46, "r²SCAN+rVV10": 1.77, "optB88-vdW": 1.39, "RPBE": -0.4, "range": "2.17 eV, 173% of their mean size (0.38 eV without RPBE)", "signs": "differ, but only by RPBE's"}, "in_rev-vdW-DF2": {"bonded": "it lies clear of the slab", "bonded_on_the_clean_face": "C to 1 Co (×2); O to 1 Si; O to 1 Co", "bonds_to_the_slab_Å": "none, and the nearest contact is 3.04 Å", "own_bonds_Å": {"C2–C6": 1.51, "Co1–O7": 1.89, "C6–O7": 1.28, "C6–C8": 1.4, "C8–C10": 1.4, "C10–C11": 1.51, "Co1–O15": 1.89, "C10–O15": 1.28, "C16–C20": 1.5, "Co1–O21": 1.88, "C20–O21": 1.28, "C20–C22": 1.4, "C22–C24": 1.4, "C24–C25": 1.51, "Co1–O29": 1.89, "C24–O29": 1.28, "C30–C34": 1.51, "Co1–O35": 1.89, "C34–O35": 1.28, "C34–C36": 1.4, "C36–C38": 1.41, "C38–C39": 1.51, "Co1–O43": 1.88, "C38–O43": 1.28}, "bader_charge_e": 0.03, "bader_charges_e": {"Co1": 1.45, "C2": 0.02, "C6": 0.76, "O7": -1.06, "C8": -0.05, "C10": 0.76, "C11": 0.02, "O15": -1.05, "C16": 0.01, "C20": 0.75, "O21": -1.05, "C22": -0.05, "C24": 0.75, "C25": 0.02, "O29": -1.05, "C30": 0.02, "C34": 0.76, "O35": -1.05, "C36": -0.07, "C38": 0.76, "C39": 0.01, "O43": -1.05}, "work_function_eV": {"the_layer_alone": 4.95, "with_it": 4.5}, "wavenumbers_cm-1": "12i 16 17 24 28 31 38 48 53 68 73 81 84 92 93 95 123 151 166 167 174 195 200 207 230 239 243 257 262 263 268 274 286 376 380 384 429 431 434 454 456 459 540 543 544 624 626 649 655 657 669 677 680 690 756 757 767 933 934 935 936 937 939 998 999 1003 1007 1008 1009 1011 1015 1017 1017 1018 1020 1182 1183 1185 1259 1263 1266 1334 1335 1342 1343 1345 1346 1397 1400 1406 1409 1410 1413 1419 1420 1420 1422 1423 1428 1451 1457 1460 1503 1509 1511 1536 1545 1558 2938 2941 2945 2954 2955 2956 2994 3005 3005 3013 3013 3014 3032 3038 3040 3050 3051 3052 3109 3112 3116", "to_the_nearest_spectators_Å": ["H41–H(l) 2.27", "H31–H(l) 2.34", "H18–H(l) 2.39"], "structure_Å": "Co1 0.00 0.00 5.70; C2 2.48 -1.13 8.84; H3 3.22 -1.68 8.24; H4 2.91 -0.15 9.08; H5 2.29 -1.68 9.77; C6 1.22 -0.94 8.04; O7 1.39 -0.35 6.92; C8 -0.01 -1.39 8.53; H9 -0.02 -1.89 9.50; C10 -1.24 -1.24 7.88; C11 -2.51 -1.76 8.51; H12 -2.94 -2.55 7.87; H13 -2.33 -2.17 9.51; H14 -3.25 -0.95 8.57; O15 -1.41 -0.68 6.74; C16 -3.11 1.20 3.23; H17 -3.91 0.52 3.59; H18 -2.71 0.75 2.31; H19 -3.56 2.17 3.01; C20 -2.04 1.28 4.28; O21 -1.28 0.25 4.34; C22 -1.96 2.41 5.11; H23 -2.65 3.23 4.91; C24 -1.06 2.54 6.17; C25 -1.05 3.81 6.99; H26 -1.81 4.53 6.65; H27 -1.21 3.57 8.05; H28 -0.05 4.28 6.91; O29 -0.22 1.66 6.56; C30 1.28 -3.54 3.94; H31 2.05 -3.76 3.19; H32 0.30 -3.90 3.58; H33 1.51 -4.10 4.86; C34 1.20 -2.07 4.25; O35 0.24 -1.75 5.03; C36 2.14 -1.19 3.70; H37 2.92 -1.61 3.07; C38 2.14 0.20 3.92; C39 3.22 1.05 3.30; H40 2.80 1.99 2.94; H41 3.74 0.53 2.48; H42 3.96 1.30 4.08; O43 1.30 0.85 4.63; H(l) 4.27 -1.27 1.20; H(l) 0.94 -4.40 1.23; H(l) -2.13 -1.32 1.27"}, "notes": ["Co(acac)3* is bound differently on the clean face (C to 1 Co (×2); O to 1 Si; O to 1 Co), so the two faces' values are of unlike states."], "run_times": ["a search for a fragment's layers with the learned potential PET-MAD (165 atoms): 6,448 s on 16 vCPUs (Intel Xeon).", "anneals by molecular dynamics, and relaxations with a learned potential, and not DFT (144 atoms): 47 s on one shared H100.", "relaxations with a learned potential, and not DFT, 2 runs (144 to 187 atoms): 1 to 3 s each on one shared H100.", "rev-vdW-DF2 relaxation of a slab in our DFT code, 9 runs (144 to 187 atoms): 123 to 1,691 s each on 16 vCPUs (AMD EPYC, Intel Xeon).", "rev-vdW-DF2 single point on a slab in our DFT code, with a search for lower electronic states, 4 runs (144 to 187 atoms): 66 to 2,539 s each on 16 vCPUs (AMD EPYC).", "a search for a fragment's poses with the learned potential PET-MAD (171 atoms): 3,131 s on 16 vCPUs (AMD EPYC).", "a search for a fragment's poses among spectators with the learned potential PET-MAD (187 atoms): 1,911 s on 16 vCPUs (AMD EPYC).", "r²SCAN+rVV10 single point on a slab in our DFT code, with a search for lower electronic states, 2 runs (144 to 187 atoms): 244 to 670 s each on 16 vCPUs (AMD EPYC, Intel Xeon).", "optB88-vdW single point on a slab in our DFT code, with a search for lower electronic states, 2 runs (144 to 187 atoms): 57 to 196 s each on 16 vCPUs (AMD EPYC, Intel Xeon).", "RPBE single point on a slab in our DFT code, with a search for lower electronic states, 2 runs (144 to 187 atoms): 82 to 112 s each on 16 vCPUs (AMD EPYC, Intel Xeon).", "rev-vdW-DF2 force constants of an adsorbate by finite differences in our DFT code, 8 runs (187 atoms): 1,103 to 4,947 s each on 16 vCPUs (AMD EPYC, Intel Xeon)."]}